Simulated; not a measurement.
{"formula": "KCu2NbS4", "space_group": "Ama2", "property": "dielectric response", "method": {"name": "r²SCAN perturbation theory, at 0 K", "program": "dft", "known_error": "In our tests against measurements, in r²SCAN, electronic permittivities over 5, in transition metals' compounds, were typically 16% too high (12 crystals), and static ones under 20 in those compounds were 13% off (10, mostly measured at room temperature)."}, "notes": ["Our six compounds of Cu had electronic permittivities 15 to 38% too high.", "The indices and the reflectance, at normal incidence, hold well below the gap and above the vibrations, and the polarisability is by Clausius and Mossotti's relation. A single permittivity is a mean over directions, and the single index and the reflectance follow from the mean electronic permittivity. The principal indices are listed lowest first, and the birefringence is their spread.", "Tensors have x along a and y in the plane of a and b, and a Born tensor is that of the atom at its site's listed position, with a row for each direction of the field. An element's sites are numbered in the structure's order.", "The listed frequencies are harmonic, at Γ and transverse, with each degenerate set given once. Stability away from Γ wasn't calculated.", "The static permittivity is for a cell that keeps its shape, so it leaves out any part from a piezoelectric strain.", "The remaining notes are on the crystal's structure and ground state.", "r²SCAN puts Cu's and Ag's filled d levels too high, so such a compound's gap is typically 0.6 to 1.1 eV too narrow, and can close."], "values": {"static_permittivity": 10.3, "electronic_permittivity": 5.01, "ionic_permittivity": 5.34, "refractive_index": 2.24, "principal_refractive_indices": [2.115, 2.189, 2.4], "birefringence": 0.285, "reflectance_below_the_gap": 0.146, "electronic_polarisability_Å3_per_formula_unit": 25.8, "static_permittivity_tensor": [[13.2, 0, 0], [0, 7.94, 0], [0, 0, 9.94]], "electronic_permittivity_tensor": [[4.79, 0, 0], [0, 4.47, 0], [0, 0, 5.76]], "born_charges_e": [{"site": "K", "mean": 1.47, "tensor": [[1.44, 0, 0], [0, 1.63, 0], [0, 0, 1.33]]}, {"site": "Cu1", "mean": 0.22, "tensor": [[0.13, 0.25, 0], [0.16, 0.05, 0], [0, 0, 0.48]]}, {"site": "Cu2", "mean": 0.17, "tensor": [[0.36, 0, 0], [0, 0.37, -0.08], [0, -0.01, -0.23]]}, {"site": "Nb", "mean": 2.22, "tensor": [[1.83, 0, 0], [0, 1.63, 0.63], [0, 0.76, 3.19]]}, {"site": "S1", "mean": -1.36, "tensor": [[-0.4, 0, 0], [0, -2.02, -0.74], [0, -1.3, -1.67]]}, {"site": "S2", "mean": -0.71, "tensor": [[-0.31, 0, 0], [0, -1.06, 0.49], [0, 0.65, -0.74]]}, {"site": "S3", "mean": -1.0, "tensor": [[-1.53, -0.04, -0.59], [0.08, -0.3, -0.05], [-0.95, -0.23, -1.18]]}], "infrared_active_frequencies_cm-1": [41, 54, 57, 58, 60, 73, 81, 87, 95, 95, 108, 126, 132, 149, 176, 188, 196, 197, 199, 217, 218, 225, 226, 238, 259, 259, 267, 272, 285, 408, 409, 424, 424, 430, 445, 445], "permittivity_that_each_adds": [1.92, 0.76, 1.09, 0.09, 0.01, 0.02, 0.92, 0.03, 0.0, 0.0, 0.01, 0.0, 0.02, 0.0, 0.01, 0.01, 0.0, 0.0, 0.01, 0.0, 0.0, 0.02, 0.01, 0.0, 0.01, 0.01, 0.0, 0.0, 0.0, 0.02, 0.0, 0.04, 0.08, 0.09, 0.09, 0.05], "other_optical_frequencies_cm-1": [51, 63, 91, 93, 150, 198, 248, 283, 431], "highest_polar_longitudinal_frequency_cm-1": 459}, "structure": {"cell": {"a": 7.448, "b": 18.413, "c": 5.502}, "sites": [["K", "4b", 0.25, 0.1787, 0], ["Cu", "4a", 0, 0, 0.272], ["Cu", "4b", 0.25, 0.3957, 0.2525], ["Nb", "4b", 0.25, 0.3887, 0.7524], ["S", "4b", 0.25, 0.2917, 0.4938], ["S", "4b", 0.25, 0.494, 0.5174], ["S", "8c", -0.0007, 0.1053, 0.4992]], "relaxed_in": "r²SCAN", "starting_structure": "a calculated one from the Materials Project"}, "ground_state": {"method": "r²SCAN", "program": "dft", "energy_above_hull_meV_per_atom": 0, "magnetic_order": "none"}, "notes_on_the_results": {"notes": ["Of the 5.34 that the ions add to the mean permittivity, 1.92 comes from the vibration at 41 cm⁻¹ (kinetic energy 44% K, 35% S and 18% Cu), 1.09 from that at 57 cm⁻¹ (89% K) and 0.92 from that at 81 cm⁻¹ (90% K). The polar vibrations' mean frequency, weighted by what each adds and taken over inverse squares, is 53 cm⁻¹.", "The lowest optical vibration's kinetic energy is 44% K, 35% S and 18% Cu, and the highest one's 63% S and 35% Nb."]}, "run_times": {"this_property": ["r²SCAN DFPT Γ-point phonons, permittivity and Born charges with their ground state (16 atoms, 48 k-points, further k-points of its own for the field's response): 4.5 min on 4 vCPUs (Intel Xeon Platinum 8488C).", "r²SCAN DFPT Γ-point phonons with their ground state (16 atoms, 162 k-points): 7 s on one H100 GPU.", "Together these used 18 vCPU-minutes and 7 s of an H100."]}}